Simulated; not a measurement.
{"film": "amorphous In₂O₃", "defect": "one added H", "method": "Plane-wave PAW DFT in VASP 6.6.1, with the potentials In_d, Ga_d_GW, Zn, O and H, at 450 eV, in a periodic amorphous cell of about 72 metal atoms, made self-consistent at the one k-point (¼, ¼, ¼). Each run begins with a rough one in PBEsol, which in a charged cell gives a BRMIX warning, as it starts from neutral atoms. Every run is a single point at a structure that r²SCAN relaxed in our DFT code, in a cell that a learned potential had quenched. A defect's structure is a minimum from a search about one site. It needn't be the lowest there, nor its charge the stable one. The cell has one defect for about 100 O, and a uniform background cancels any charge. Its O are matched to the perfect film's by the least movement, which also names any vacant site, and a distance from the defect is from the nearest of that site and its H. r²SCAN and LAK are meta-GGAs, and HSE06 is a screened hybrid. A quadrupole coupling, as NMR sees it, is C_Q = eQV_zz/h, where V_zz is the largest principal value in size of the electric field gradient at the nucleus, with the atoms at rest and no spin. η is that tensor's asymmetry, from 0 to 1, and near 1 the sign of C_Q means little. Q is 2.85783 for ²H, −25.58 for ¹⁷O, 772 for ¹¹⁵In, 107 for ⁷¹Ga and 122 for ⁶⁷Zn, in mb (Pyykkö, Mol. Phys. 116, 1328, 2018), the last good to 8%. The cores are frozen, so their polarisation is left out. The atoms described are any H, any hydroxyl's O, the nearest metal to any H on metal and, where electrons are trapped, the nearby metal or pair of metals whose spheres gain most s electrons in r²SCAN. Beside an H, those must also match the metals that hold the electrons in our DFT code. If that leaves no O or no metal, the most changed one is added, which is that within 4 Å whose 1s level the defect moves most, up or down. In, Ga and Zn count as bonded to O within 2.65, 2.35 and 2.5 Å, and to H within 2.45, 2.2 and 2.25, and H to O within 1.3.", "film's_making": "The film is modelled by 7 cubic, periodic and stoichiometric cells of 180 atoms, with no surface and no hydrogen of their own. A learned potential cooled each from a melt, at 30 K/ps from 1,900 to 700 K, at no pressure. Most compositions were cooled more slowly, but those like this one then tend to crystallise. 5 more of this film's cells were dropped for beginning to crystallise. r²SCAN relaxed the cells to zero pressure, though a cube keeps a shear stress of about 1 GPa, and aged them: it put a vacancy (neutral, and +2) or a proton at each O, or a hydride beside each metal atom, relaxed, undid that and relaxed again, and kept any form that was over 0.04 eV lower with no O–O or metal–metal bond. A wider search can still find lower ones. A sputtered or ALD film isn't made so, and its structure may differ.", "known_errors": "Against PySCF's r²SCAN with all electrons in 11 small molecules, the gradients at In, Ga and Zn were on average 10 to 12% too small with the usual potentials, and 2 to 4% with semicore ones, which free the next s and p shells. With either they were about 4% too small at O, and 3% too large at H. In four cells of amorphous InGaZnO₄, semicore potentials raised In's by 10%, Ga's by 9% and Zn's by 4%. No value here is corrected for that. In five defects' cells with the usual potentials, a cutoff of 600 eV or four k-points moved an element's in r²SCAN by under 1% on average. No larger cell was tried, and no second code has repeated a film.", "lab_check": "Against seven measured couplings of Zn, Ga and O in crystalline oxides and hydroxides, r²SCAN's median miss was 20%, which misses our bar of 15%, LAK's 20% and HSE06's 18%. r²SCAN's were 20 to 26% too small at three Ga, 43% at the one Zn, and up to 17% too large at three O. With semicore potentials, which we tried afterwards, its median miss was 18%. We found none at In or H, or in a film.", "series": "Quadrupole couplings: added H atoms in amorphous In₂O₃", "cell": {"name": "cell 2, site 152", "atoms_with_no_defect": "In72 O108", "side_Å": 13.55, "film's_density_g/cm³": 6.77}, "charge": "+1", "hydrogen_is": "a hydroxyl", "atoms_within_4_Å_of_the_defect_or_described_below,_by_their_numbers_in_this_cell,_xyz_in_Å": "H 180: 0.00 0.00 0.00; O 142: 0.79 0.27 0.50; O 170: -0.46 -1.84 -0.75; In 4: 1.63 -1.96 -0.36; In 41: 1.77 1.56 -1.06; In 42: 0.26 0.03 2.62; O 165: 0.16 1.63 -2.30; O 156: 2.40 -0.46 -1.63; O 109: -1.24 1.51 2.37; O 152: -0.95 -1.70 2.40; In 55: -2.01 -2.28 0.59; O 91: -3.06 -0.51 0.33; O 77: -1.67 2.91 -0.03; In 0: -2.95 1.50 0.99; In 10: -1.30 -1.92 -2.67; In 9: -0.12 3.27 1.55; O 121: -2.19 0.02 -2.89; O 123: 1.33 3.44 -0.19; O 115: 2.24 -0.52 2.96; O 113: 1.26 -3.32 1.29; In 54: -1.29 3.08 -2.02", "nuclei": [{"nucleus": "²H of atom 180", "is": "a hydroxyl's H", "neighbours_(and_how_many_O_each_metal_has)": "nearest O at 0.978 and 2.04 Å; its O has In at 2.19 Å (5 O), In at 2.25 Å (5 O), In at 2.54 Å (6 O)", "C_Q_MHz": {"r²SCAN": 0.261, "LAK": 0.26, "HSE06": 0.262}, "η": {"r²SCAN": 0.07, "LAK": 0.07, "HSE06": 0.07}}, {"nucleus": "¹⁷O of atom 142", "is": "a hydroxyl's O", "neighbours_(and_how_many_O_each_metal_has)": "In at 2.19 Å (5 O), In at 2.25 Å (5 O), In at 2.54 Å (6 O); H at 0.978 Å", "from_the_defect_Å": 0.98, "in_the_perfect_film": "In at 2.08 Å (5 O), In at 2.11 Å (5 O), In at 2.19 Å (6 O)", "moved_from_there_Å": 0.27, "in_the_perfect_film_in_r²SCAN": {"C_Q_MHz": 5.98, "η": 0.43}, "C_Q_MHz": {"r²SCAN": -5.36, "LAK": -5.73, "HSE06": -5.3}, "η": {"r²SCAN": 0.8, "LAK": 0.69, "HSE06": 0.85}}, {"nucleus": "¹¹⁵In of atom 4", "is": "the most changed metal within 4 Å", "neighbours": "O at 2.11, 2.12, 2.17, 2.20, 2.25 and 2.54 Å; nearest metal In at 3.21 Å", "from_the_defect_Å": 2.58, "in_the_perfect_film": "O at 2.11, 2.13, 2.19, 2.20, 2.32 and 2.36 Å; nearest metal In at 3.22 Å", "moved_from_there_Å": 0.19, "in_the_perfect_film_in_r²SCAN": {"C_Q_MHz": -144, "η": 0.57}, "C_Q_MHz": {"r²SCAN": 215, "LAK": 215, "HSE06": 228}, "η": {"r²SCAN": 0.69, "LAK": 0.69, "HSE06": 0.67}}], "other_atoms_within_4_Å": {"columns": "the atom (and its neighbours), its distance from the defect in Å, C_Q in MHz in the perfect film in r²SCAN, the same here in r²SCAN, LAK and HSE06, and η here in r²SCAN", "rows": ["O 170 (In3) 2.04 5.75 4.93 4.55 5.21 0.51", "In 41 (5 O) 2.59 -75 176 174 185 0.37", "In 42 (5 O) 2.63 267 205 201 215 0.62", "O 165 (In3) 2.83 5.42 5.18 4.65 5.52 0.44", "O 156 (In4) 2.93 2.01 1.65 1.54 1.76 0.92", "O 109 (In4) 3.07 -2.21 -2.29 -2.17 -2.42 0.57", "O 152 (In4) 3.09 3.00 3.19 3.02 3.37 0.68", "In 55 (5 O) 3.10 203 219 218 229 0.69", "O 91 (In4) 3.12 2.88 2.75 2.55 2.92 0.72", "O 77 (In4) 3.35 2.00 2.12 2.00 2.22 0.75", "In 0 (6 O) 3.46 -200 -202 -201 -215 0.31", "In 10 (6 O) 3.54 161 136 135 141 0.58", "In 9 (6 O) 3.62 116 -129 -128 -137 0.87", "O 121 (In3) 3.63 5.60 5.59 5.11 5.96 0.54", "O 123 (In4) 3.69 -2.58 -2.80 -2.61 -2.95 0.33", "O 115 (In3) 3.75 6.00 5.76 5.34 6.03 0.05", "O 113 (In4) 3.78 -2.12 2.34 2.25 2.44 0.95", "In 54 (5 O) 3.90 268 263 260 276 0.47"]}, "run_times": ["r²SCAN ground state, with core levels and field gradients, in VASP, 2 runs (180 to 181 atoms): 437 to 587 s each on 16 vCPUs (AMD EPYC).", "LAK ground state, with core levels and field gradients, in VASP (181 atoms): 780 s on 16 vCPUs (AMD EPYC).", "HSE06 ground state, with core levels and field gradients, in VASP (181 atoms): 2,892 s on 16 vCPUs (AMD EPYC)."]}